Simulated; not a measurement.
{"formula": "PdSbSe", "space_group": "P2_13", "property": "electron–phonon coupling and superconductivity", "method": {"name": "Harmonic phonons and their coupling to the electrons by linear response in PBEsol, with spin–orbit coupling, and then the isotropic Eliashberg equations, with an assumed μ* of 0.13, the conventional value (arXiv:cond-mat/9604124), which we take at the phonons' root mean square energy", "program": "dft", "known_error": "In our tests on 11 heavy superconductors it gave 0.4 to 3.4 times the measured transition temperatures, and typically 0.8 times."}, "notes": ["The mesh of phonons stands for a supercell 13 Å wide. The electrons' smearing of 0.4 eV, with which the phonons were calculated, can hide a weak charge-density wave. For the sums over the Fermi surface, the phonons and their coupling were interpolated onto a much denser mesh.", "A transition temperature of zero means that none was found down to 0.1 K.", "Our own script gets the gap at 0 K, which is Δ and not 2Δ, from the isotropic transition by Mitrović's fit, the coherence length from that gap, and the penetration depth from λ and the plasma energy, as means over directions for a crystal without defects.", "It's in PBEsol since we don't run r²SCAN's linear response with spin–orbit coupling."], "caution": "Some of these results are doubtful; see the notes after them.", "values": {"electron_phonon_coupling_lambda": 0.37, "lambda_by_the_element_that_moves": {"Pd": 0.12, "Sb": 0.13, "Se": 0.11}, "three_lowest_branches_share_of_lambda_percent": 14, "most_strongly_coupled_share_of_the_zone_that_gives_half_of_lambda_percent": 47, "superconducting_temperature_K": 0.11, "superconducting_temperature_at_other_mu_star_K": {"0.10": 0.32, "0.16": 0}, "superconducting_temperature_anisotropic_K": 0.15, "superconducting_temperature_by_mcmillans_formula_K": 0.13, "superconducting_temperature_by_allen_and_dynes_formula_K": 0.13, "superconducting_gap_meV": 0.017, "london_penetration_depth_nm": 72, "coherence_length_nm": 3900, "sommerfeld_coefficient_with_phonon_enhancement_mJ_per_K2_per_mol_of_formula_units": 4.3, "states_of_both_spins_at_fermi_level_per_eV_per_atom": 0.45, "plasma_energy_eV": 3.2, "root_mean_square_fermi_speed_1e6_m_per_s": 0.43, "coupling_weighted_logarithmic_mean_phonon_energy_meV": 13, "coupling_weighted_root_mean_square_phonon_energy_meV": 16, "lambda_times_mean_square_phonon_energy_meV2": 93, "phonon_energy_below_which_half_of_lambda_lies_meV": 14, "highest_phonon_energy_meV": 24}, "measured": ["Measured on PdSbSe (phase not stated): superconducting temperature 1 K.", "Measured on PdSbSe (pyrite type, Pa-3): superconducting temperature 1 K."], "structure": {"cell": {"a": 6.389}, "sites": [["Pd", "4a", 0.2515, 0.2515, 0.2515], ["Sb", "4a", 0.6283, 0.6283, 0.6283], ["Se", "4a", 0.8675, 0.8675, 0.8675]], "relaxed_in": "r²SCAN", "starting_structure": "a measured one from the Crystallography Open Database"}, "ground_state": {"method": "r²SCAN", "program": "dft", "energy_above_hull_meV_per_atom": 0, "magnetic_order": "none"}, "notes_on_the_results": {"notes": ["The values aren't for the structure given, but for the one to which it relaxes again in PBEsol without spin–orbit coupling, where its volume is 3.5% smaller.", "The density of states is averaged over much less than 0.1 eV, and a mean over that range differs from it.", "The anisotropic transition temperature is from equations that let the gap vary over the Fermi surface, and follow the density of states away from the Fermi level. At a quarter of that temperature, the middle 90% of the states at the Fermi level have gaps of 0.013 to 0.028 meV, a spread of 66% of their mean. With a transition under 1 K, that spread is unsure, and isn't among the values.", "With an eighth of the points on the mesh for the Fermi surface, λ comes out within 1%, and the transition within 0.1 K. The full mesh's density of states is within 3% of the converged one. The phonons' own mesh wasn't refined."]}, "run_times": {"this_property": ["PBEsol single point, 2 runs (12 atoms): 6 s (32 k-points) and 22 s (432 k-points) on 4 vCPUs (AMD EPYC).", "PBEsol relaxation (12 atoms, 128 k-points, 6 steps): 18 s on 4 vCPUs (AMD EPYC).", "PBEsol+SOC DFPT electron–phonon coupling with its ground state, Boltzmann resistivity and Eliashberg equations (12 atoms, 6×6×6 k-mesh, 2×2×2 q-mesh, 14×14×14 fine k- and q-mesh): 18 min on 60 vCPUs (AMD EPYC).", "Together these used 18 vCPU-hours."]}}